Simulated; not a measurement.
{"formula": "Al2SnTe", "space_group": "I-42d", "property": "dielectric response", "method": {"name": "r²SCAN perturbation theory for the field, and r²SCAN+rVV10 finite displacements for the vibrations, at 0 K", "program": "dft", "known_error": "In our tests against measurements, in r²SCAN, electronic permittivities of main-group and closed-shell compounds were typically 4% too high (65 crystals), and static ones under 20 were 4% off (85, mostly measured at room temperature)."}, "notes": ["In our tests on crystals that have gaps under 1.5 eV and no Pb or Bi, the electronic permittivity was up to 40% off.", "The indices and the reflectance, at normal incidence, hold well below the gap and above the vibrations, and the polarisability is by Clausius and Mossotti's relation. A single permittivity is a mean over directions, and the single index and the reflectance follow from the mean electronic permittivity. The principal indices are listed lowest first, and the birefringence is their spread.", "Tensors have x along a and y in the plane of a and b, and a Born tensor is that of the atom at its site's listed position, with a row for each direction of the field.", "The listed frequencies are harmonic, at Γ and transverse, with each degenerate set given once. Stability away from Γ wasn't calculated.", "The static permittivity is for a cell that keeps its shape, so it leaves out any part from a piezoelectric strain.", "The values leave out spin–orbit coupling.", "The remaining notes are on the crystal's structure and ground state.", "The gap in r²SCAN+rVV10 is typically 20 to 30% too narrow, by our tests.", "With spin–orbit coupling a gap in r²SCAN+rVV10 is usually too narrow, so it needn't be nearer the real one than the gap without."], "caution": "Some of these results are doubtful; see the notes after them.", "structure": {"cell": {"a": 6.21, "c": 12.451}, "sites": [["Al", "8d", 0.2336, 0.25, 0.125], ["Sn", "4a", 0, 0, 0], ["Te", "4b", 0, 0, 0.5]], "relaxed_in": "r²SCAN+rVV10", "starting_structure": "a calculated one from the Alexandria database"}, "values": {"static_permittivity": 13.4, "electronic_permittivity": 11.4, "ionic_permittivity": 2.02, "refractive_index": 3.37, "principal_refractive_indices": [3.359, 3.359, 3.401], "birefringence": 0.042, "reflectance_below_the_gap": 0.295, "electronic_polarisability_Å3_per_formula_unit": 22.2, "static_permittivity_tensor": [[13.3, 0, 0], [0, 13.3, 0], [0, 0, 13.6]], "electronic_permittivity_tensor": [[11.3, 0, 0], [0, 11.3, 0], [0, 0, 11.6]], "born_charges_e": [{"site": "Al", "mean": 1.85, "tensor": [[1.9, 0, 0], [0, 1.84, -0.27], [0, -0.12, 1.82]]}, {"site": "Sn", "mean": -1.17, "tensor": [[-1.21, -0.03, 0], [0.03, -1.21, 0], [0, 0, -1.11]]}, {"site": "Te", "mean": -2.53, "tensor": [[-2.53, 0.02, 0], [-0.02, -2.53, 0], [0, 0, -2.52]]}], "infrared_active_frequencies_cm-1": [61, 84, 86, 125, 221, 229, 279, 331, 344], "permittivity_that_each_adds": [0.0, 0.0, 0.09, 0.17, 0.4, 0.45, 0.54, 0.23, 0.15], "other_optical_frequencies_cm-1": [86, 135, 272, 276, 278, 340], "highest_polar_longitudinal_frequency_cm-1": 351}, "ground_state": {"method": "r²SCAN+rVV10", "program": "dft", "energy_above_hull_meV_per_atom": 82, "magnetic_order": "none"}, "notes_on_the_results": {"notes": ["The least direct gap is only 1.40 eV in r²SCAN, whose gaps are usually too narrow, so the electronic permittivity and the figures that follow from it may be too large. In our tests r²SCAN's ε∞ was 7% above measurement in GaAs, but 29% in Cu₂O, whose band edge has d states.", "Of the 2.02 that the ions add to the mean permittivity, 0.54 comes from the vibration at 279 cm⁻¹ (kinetic energy 80% Al and 15% Sn), 0.45 from that at 229 cm⁻¹ (85% Al and 15% Te) and 0.40 from that at 221 cm⁻¹ (77% Al and 22% Te). The lowest vibration that adds 0.1 or more is at 125 cm⁻¹ (55% Te and 44% Sn), and adds 0.17. The polar vibrations' mean frequency, weighted by what each adds and taken over inverse squares, is 225 cm⁻¹. That leaves out those under 125 cm⁻¹, which together add only 0.09.", "The lowest optical vibration's kinetic energy is 43% Sn, 38% Te and 19% Al, and the highest one's 84% Al and 16% Sn."]}, "run_times": {"this_property": ["r²SCAN+rVV10 finite-difference Γ-point phonons with their ground state (8 atoms, 5×5×5 k-mesh): 61 s on 16 vCPUs (AMD EPYC).", "r²SCAN DFPT permittivity and Born charges with their ground state (8 atoms, 5×5×5 k-mesh, 9×9×9 k-mesh for the density and further k-points of its own for the field's response): 3.1 min on 4 vCPUs (Intel Xeon Platinum 8259CL).", "Together these used 29 vCPU-minutes."]}}